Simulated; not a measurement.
{"material": "amorphous In₂O₃", "defect": "Zr in place of In", "method": "These results are calculated by density functional theory, in the hybrid HSE06 unless a key names another functional. The film is modelled by 6 periodic cells, with no surface, which were chosen from 8 for a low energy and a wide gap. First the learned potential PET-MAD-S 1.6 quenched them from the melt at about 60 K/ps, with springs to keep hot anions from pairing. r²SCAN then aged each by keeping whichever of over 100 local disturbances lowered it, and r²SCAN+rVV10 relaxed it to zero stress. Plain r²SCAN then relaxed its atoms once more. Each site is a random In atom of a cell. The film only relaxes about the defect, and isn't melted or annealed with it, so an impurity that was there during growth may be bonded otherwise. Our plane-wave PAW DFT code relaxed each charge at fixed volume and spin, first in r²SCAN (500 eV) from distorted starts and from the neighbouring charges' structures, and then in HSE06 (450 eV) from the best of those, at the k-point (¼, ¼, ¼), with Γ too for the band edges. Spin–orbit coupling and zero-point motion are left out. Charged cells have Kumagai and Oba's correction, and vertical levels that of Gake et al., both in our own code, with the film's dielectric constants from perturbation theory in r²SCAN, at Γ in one to three of its cells.", "known_error": "In our tests, mostly on vacancies, H and main-group guests in oxides and nitrides, a site's thermodynamic level in HSE06 moved by 0.05 eV in VASP at the same structures (root mean square), by 0.2 in a cell four times as large, and by 0.2 with 60% more starts, which moved a mean of six sites by 0.1. Most hardly moved, and a few by 1 eV or more. Those starts moved HSE06's vertical levels by 0.4 eV, and formation energies in both HSE06 and r²SCAN by 0.2, apart from two sites in Si₃N₄. Where we compared them, HSE06's gaps of such cells lay from about 1.5 eV under measured ones (SiO₂ and AlN) to about 1 over (Nb₂O₅), so whether a level near an edge is in a real film's gap isn't settled.", "check_against_measurements": "In HSE06, eleven vertical levels in amorphous oxides were 0.9 eV from measured absorption, photoemission and detrapping energies (root mean square), which misses our bar of 0.6, though an absorption also has the attraction that these leave out. The error in a change was 1.2 eV, against 2.1 for predicting none. HSE06's thermodynamic levels in two silicate glasses failed against redox potentials in melts: under 80% of pairs were in order, and changes were worse than predicting none. A melt compensates each charge and these cells don't, and the errors follow the defect's charge, by about 1 eV for each unit.", "definitions": "A level is the Fermi level at which two relaxed charges are equal in energy, whatever barrier lies between them. A vertical level keeps the atoms of its first charge, and has no attraction between electron and hole. Each method's edges are its own highest filled and lowest empty levels of the same cell with nothing added. They can be tail states, and they and the film's own traps can lie on the miscoordinated atoms that a fast quench leaves. U is the level at which a charge gains an electron less that at which it loses one. It is given only at sites where every carrier is on or beside the defect, and the spin on the Zr changes in both steps with no bond between anions made or broken, so its mean needn't be the difference of the mean levels. A carrier counts as spread if under about half of it lies in a sphere of 15 atoms' volume. So small a cell can't hold a shallow, hydrogen-like state. A state with no unpaired electron is spin-restricted. Each method has its own state of each charge, which is the lowest that it found, except that one with a spread carrier has to be 0.7 eV lower to count, and one with a carrier trapped elsewhere 0.5 eV. Charges that weren't tried can be lower, as the film itself can trap further carriers. A bond is any contact within 0.45 Å of the covalent radii's sum that no third atom bridges at over 80°. Formation energies have the Fermi level at the method's own valence edge, and exchange atoms with ω-Zr and tetragonal In. They leave out what the glass itself gained, where undoing the defect shows a gain. If the Zr held all the change, its formal valence would be the charge plus 3. An atom's spin or share is that in its Voronoi cell.", "charges_tried": ["+1", "0", "−1"], "site": "5 of 6", "place_angstrom": [7.79, 0.8, 4.27], "bonds_of_the_In_that_was_there_in_r2scan": "O at 2.11, O at 2.15, O at 2.19, O at 2.19, O at 2.20, O at 2.33 Å", "the_host_cells_atoms_by_number_of_bonds_in_r2scan": {"In": {"4": 1, "5": 16, "6": 25}, "O": {"3": 18, "4": 45}}, "structure_before_relaxing_made_from_the_r2scan_host": {"lattice_angstrom": [[11.082, 0.088, -0.515], [0.084, 11.219, 0.023], [-0.516, 0.017, 11.372]], "positions_angstrom": {"In1": [3.21, 7.1, 1.6], "In2": [7.76, 7.06, 2.15], "In3": [7.23, 2.77, 7.62], "In4": [1.59, 1.68, 11.07], "In5": [4.67, 5.06, 7.81], "In6": [4.17, 2.0, 8.85], "In7": [0.44, 5.51, 0.31], "In8": [4.69, 6.57, 4.82], "In9": [-0.03, 9.4, 11.03], "In10": [6.62, 4.74, 10.38], "In11": [10.27, 2.87, 4.94], "In12": [2.03, 4.19, 6.14], "In13": [5.88, 9.59, 2.87], "In14": [7.46, 8.31, 5.59], "In15": [10.37, 0.81, 7.76], "In16": [8.93, 3.39, 1.87], "In17": [9.41, 5.43, 7.63], "In18": [0.04, 0.72, 2.55], "In19": [10.26, 8.63, 7.57], "In20": [7.61, 4.67, 4.9], "In21": [3.17, 10.27, 1.17], "In22": [5.38, -0.2, 6.3], "In23": [1.41, 6.4, 8.99], "In24": [2.42, 9.97, 8.76], "In25": [5.77, 4.24, 2.2], "In26": [1.27, 4.18, 2.99], "In27": [5.88, 1.47, 0.74], "In28": [9.35, 2.78, 10.25], "In29": [10.54, 6.9, 4.77], "In30": [8.58, 10.85, 1.21], "In31": [5.67, 8.15, 8.27], "In32": [0.11, 8.11, 2.44], "In33": [7.49, 10.87, 8.99], "In34": [2.67, 9.39, 4.57], "In35": [10.71, 10.42, 4.84], "In36": [3.27, 1.39, 3.31], "In37": [5.89, 9.52, -0.27], "In38": [2.15, 0.8, 6.39], "In39": [2.9, 4.56, 11.06], "In40": [8.24, 7.45, 10.25], "In41": [4.92, 3.01, 5.35], "O42": [6.7, 10.21, 4.72], "O43": [1.82, 8.74, 1.4], "O44": [0.97, 8.45, 9.26], "O45": [10.6, 10.17, 0.95], "O46": [9.93, 4.34, 0.31], "O47": [9.5, 8.92, 5.66], "O48": [8.37, 2.82, 3.85], "O49": [9.68, 10.19, 8.94], "O50": [6.86, 9.66, 7.29], "O51": [3.96, 1.11, 5.29], "O52": [8.23, 4.2, 9.09], "O53": [4.55, 5.49, 1.16], "O54": [7.71, 6.32, 0.2], "O55": [0.66, 10.52, 7.33], "O56": [10.6, 7.63, -0.2], "O57": [1.55, 10.74, 10.7], "O58": [6.84, 0.37, 2.34], "O59": [4.86, 2.38, 2.39], "O60": [2.57, 0.8, 8.45], "O61": [7.72, 5.04, 2.74], "O62": [6.73, 0.17, 10.93], "O63": [2.75, 3.33, 4.2], "O64": [5.63, 3.45, 9.09], "O65": [1.21, 6.13, 2.27], "O66": [6.93, 8.95, 9.85], "O67": [3.42, 7.65, 3.67], "O68": [1.97, 0.9, 1.71], "O69": [6.42, 7.64, 3.71], "O70": [8.74, 7.32, 8.28], "O71": [9.57, 11.17, 3.2], "O72": [7.42, 9.04, 1.39], "O73": [0.33, 4.84, 4.98], "O74": [9.01, 3.77, 6.41], "O75": [10.92, 2.77, 2.84], "O76": [11.05, 2.01, 9.34], "O77": [1.33, 0.1, 4.44], "O78": [5.76, 7.34, 6.39], "O79": [4.69, 11.21, 0.14], "O80": [4.67, 8.66, 1.22], "O81": [0.08, 6.66, 7.31], "O82": [2.88, 4.98, 8.99], "O83": [5.43, 4.7, 4.19], "O84": [6.99, 3.3, 0.66], "O85": [9.53, 1.6, 0.71], "O86": [5.79, 12.0, 8.19], "O87": [5.74, 6.25, 9.14], "O88": [3.49, 2.55, 10.79], "O89": [9.59, 0.9, 5.74], "O90": [1.75, 3.68, 0.8], "O91": [9.65, 7.33, 2.91], "O92": [4.15, 9.03, 9.37], "O93": [0.89, 2.47, 6.62], "O94": [6.27, 4.3, 6.54], "O95": [0.7, 8.58, 4.52], "O96": [3.92, 10.51, 3.19], "O97": [3.43, 9.99, 6.46], "O98": [1.84, 6.4, 11.13], "O99": [6.57, 1.68, 5.75], "O100": [8.49, 1.46, 8.64], "O101": [3.35, 5.79, 6.27], "O102": [3.7, 3.16, 7.07], "O103": [-0.19, 5.17, 9.62], "O104": [8.58, 6.38, 5.56], "Zr105": [7.79, 0.8, 4.27]}}, "gap_in_hse06_ev": 2.21, "gap_in_r2scan_ev": 1.24, "levels": [{"charges": "+1/0", "above_valence_edge_in_hse06_ev": null, "below_conduction_edge_in_hse06_ev": null, "notes_on_hse06": ["Here there is no value, as a carrier is spread over the cell at charge 0."]}, {"charges": "0/−1", "above_valence_edge_in_hse06_ev": null, "below_conduction_edge_in_hse06_ev": null, "notes_on_hse06": ["Here there is no value, as a carrier is spread over the cell at charge 0 and −1."]}], "states_in_hse06": [{"charge": "+1", "unpaired_electrons": 0, "lowest_of_the_charges_tried_at_fermi_levels": "throughout the gap", "formation_energy_in_r2scan_ev": -7.13, "correction_included_in_hse06_ev": 0.14, "bonds_of_the_added_Zr": "O at 2.01, O at 2.04, O at 2.10, O at 2.16, O at 2.17, O at 2.25 Å", "unpaired_electrons_tried_in_either_method": [0], "starts": {"HSE06": 1, "r²SCAN": 6}, "largest_force_ev_per_angstrom": 0.037, "relaxed_positions_of_atoms_that_moved_over_0.15_angstrom": {"In13": [5.72, 9.36, 2.93], "O58": [7.11, 0.72, 2.36], "O67": [3.57, 7.71, 3.64], "O72": [7.34, 9.13, 1.49]}}, {"charge": "0", "unpaired_electrons": 1, "carriers": "some spread over the cell", "bonds_of_the_added_Zr": "O at 2.01, O at 2.04, O at 2.10, O at 2.16, O at 2.17, O at 2.24 Å", "atoms_with_most_spin": [{"atom": "In34", "spin": 0.02, "from_the_added_atom_angstrom": 5.9, "bonds": "O at 2.10, O at 2.10, O at 2.12, O at 2.18, O at 2.29 Å"}], "unpaired_electrons_tried_in_either_method": [1], "starts": {"HSE06": 2, "r²SCAN": 7}, "largest_force_ev_per_angstrom": 0.011, "relaxed_positions_of_atoms_that_moved_over_0.15_angstrom": {"In13": [5.72, 9.37, 2.93], "O58": [7.1, 0.71, 2.36], "O67": [3.56, 7.71, 3.64], "O72": [7.34, 9.13, 1.49]}}, {"charge": "−1", "unpaired_electrons": 0, "carriers": "some spread over the cell", "bonds_of_the_added_Zr": "O at 2.01, O at 2.04, O at 2.10, O at 2.16, O at 2.17, O at 2.23 Å", "unpaired_electrons_tried_in_either_method": [0, 2], "starts": {"HSE06": 2, "r²SCAN": 10}, "largest_force_ev_per_angstrom": 0.008, "relaxed_positions_of_atoms_that_moved_over_0.15_angstrom": {"In13": [5.72, 9.37, 2.93], "O58": [7.09, 0.72, 2.36], "O67": [3.56, 7.72, 3.65], "O72": [7.34, 9.14, 1.49]}}]}